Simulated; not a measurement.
{"formula": "RbSc5S8", "space_group": "C2/m", "property": "relaxed structure and formation energy", "method": {"name": "r²SCAN", "program": "dft", "known_error": "On compounds other than oxides and halides in our tests, it missed measured formation enthalpies by 0.06 eV per atom and volumes by 1.6% on average. Its competing phases and elements may have used any of our builds. Put on one zero, their energies agreed within 0.13 meV per atom in nine of ten, but about one magnetic run in fifty ended in another state."}, "notes": ["A learned potential took the relaxation's first steps, and DFT finished it. No distortion of lower symmetry was looked for, except any that an order of spins or orbitals brings, so the crystal may be unstable against one.", "The hull is built from a list of measured and predicted phases of these elements, in the same method. Most of those were relaxed by a learned potential and then loosely by DFT, which in a few left the potential's cell as it was.", "In our tests the cohesive energies of 22 transition metals missed by 0.4 eV per atom on average, and a compound carries its elements' errors in proportion.", "A label such as Sc1 counts that element's sites, in the structure's order.", "The formation energy is relative to bcc Rb, hcp Sc (ferromagnetic in r²SCAN, unlike the real metal; the moments lower that metal by about 40 meV per Sc atom) and orthorhombic S₈.", "Our list of phases has no other structure of this formula, so none was compared.", "The gap in r²SCAN is typically 20 to 30% too narrow, by our tests."], "structure": {"cell": {"a": 19.138, "b": 3.737, "c": 9.231, "beta": 104.64}, "sites": [["Rb", "2a", 0, 0, 0], ["Sc", "2d", 0, 0.5, 0.5], ["Sc", "4i", 0.1563, 0, 0.4604], ["Sc", "4i", 0.2043, 0, 0.8417], ["S", "4i", 0.078, 0, 0.6495], ["S", "4i", 0.2668, 0, 0.3487], ["S", "4i", 0.3309, 0, 0.0096], ["S", "4i", 0.4168, 0, 0.6824]], "relaxed_in": "r²SCAN", "before_relaxation": {"source": "a calculated one from the Alexandria database", "space_group": "C2/m", "cell": {"a": 19.179, "b": 3.744, "c": 9.29, "beta": 104.76}, "sites": [["Rb", "2a", 0, 0, 0], ["Sc", "2d", 0, 0.5, 0.5], ["Sc", "4i", 0.1565, 0, 0.4619], ["Sc", "4i", 0.2047, 0, 0.8416], ["S", "4i", 0.0781, 0, 0.6499], ["S", "4i", 0.2664, 0, 0.3482], ["S", "4i", 0.331, 0, 0.0108], ["S", "4i", 0.4168, 0, 0.6814]]}}, "values": {"formation_energy_eV_per_atom": -2.161, "energy_above_hull_meV_per_atom": 3, "cohesive_energy_eV_per_atom": 5.34, "band_gap_eV": 1.89, "gap_is_direct": false, "least_direct_gap_eV": 2.06, "density_g_per_cm3": 2.95, "volume_Å3_per_atom": 22.81, "magnetic_order": "none", "dimensions_of_bonding": 3, "is_polar": false, "nearest_neighbours_Å": {"Sc–S": 2.5, "Rb–S": 3.5}, "neighbours": {"Rb": "10 S (4 at 3.50, 4 at 3.76 and 2 at 3.89 Å) and 2 Rb at 3.74 Å", "Sc1 and Sc3": "6 S at 2.51 to 2.72 Å [ScS₆ octahedron, angles 82 to 96°]", "Sc2": "6 S at 2.50 to 2.73 Å [ScS₆ octahedron, angles 83 to 101°]", "S1": "4 Sc (3 at 2.57 and 1 at 2.61 Å) and 1 Rb at 3.89 Å", "S2": "5 Sc (1 at 2.58, 2 at 2.72 and 2 at 2.73 Å)", "S3 and S4": "3 Sc at 2.50 to 2.59 Å and 2 Rb at 3.50 to 3.76 Å"}, "shortest_distances_of_other_pairs_Å": {"Sc–Sc": 3.41}, "lowest_mixture_of_other_formulas": [{"formula": "RbSc3S5", "space_group": "Pnma", "share_of_atoms": 0.643, "formation_energy_eV_per_atom": -2.147, "structure_is_by_analogy": true}, {"formula": "Sc2S3", "space_group": "Fddd", "share_of_atoms": 0.357, "formation_energy_eV_per_atom": -2.197, "structure_is_from": "the Materials Project"}], "energy_above_that_mixture_meV_per_atom": 3}, "notes_on_the_results": {"notes": ["Through its 6 S, Sc1 shares edges with 6 Sc, and corners with 4 Sc (Sc–S–Sc 133°). Through its 6 S, Sc2 shares a face with 1 Sc, edges with 6 Sc, and corners with 4 Sc (Sc–S–Sc 126 to 136°). Through its 6 S, Sc3 shares a face with 1 Sc, edges with 4 Sc, and corners with 6 Sc (Sc–S–Sc 126 to 136°). That count leaves out Rb.", "The relaxed crystal is itself among the listed phases, one built by analogy with a form of RbSc₅Te₈.", "No moments survive from a start with parallel spins.", "The band gap is indirect, from Γ to the zone-boundary point k = (0.5, 0.5, −0.5). The least direct gap lies at a point near k = (0.2, 0, 0.01). Here k is in the reciprocal axes of the conventional cell."]}, "run_times": {"relaxation_and_ground_state": ["The learned potential PET-MAD, first guess at the structure, which DFT may not use (14 atoms): 13 s on 4 vCPUs (Intel Xeon).", "r²SCAN single point (14 atoms, 36 k-points, spin-polarised): 15 s on 4 vCPUs (AMD EPYC).", "r²SCAN single point (14 atoms, 144 k-points): 8 s on 16 vCPUs (AMD EPYC).", "r²SCAN relaxation (14 atoms, 36 k-points, 4 steps): 7 s on 16 vCPUs (AMD EPYC).", "r²SCAN single point with band energies (14 atoms, 36 k-points, bands at 60 k-points): 8 s on 16 vCPUs (AMD EPYC).", "r²SCAN single point with band energies, 2 runs (14 atoms, 36 k-points): 8 s (bands at 11 k-points) and 9 s (bands at 18 k-points) on 4 vCPUs (AMD EPYC).", "Together these used 9.1 vCPU-minutes."]}}